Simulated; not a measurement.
{"formula": "LiPaSe3", "space_group": "C2/c", "property": "electric field gradients and quadrupole couplings", "method": {"name": "r²SCAN+rVV10", "program": "dft", "known_error": "In our tests on 74 crystals, 83 quadrupole couplings of various elements lay typically 10% from the measured ones, and within 25% four times in five, though small ones can be far off."}, "notes": ["The gradients are for atoms at rest. Vzz is the tensor's principal value of largest size. A coupling is the size of eQVzz/h, for the isotope's tabulated quadrupole moment Q (Stone, IAEA, INDC(NDS)-0833, 2021). A site's number counts its element's sites in the structure's order. The gradients are calculated with harder PAW data than usual, which can change the gradients at elements other than Pa by about a tenth.", "Spin–orbit coupling is left out, which can move the gradients at and beside Pa. In our tests it moved some heavy elements' by next to nothing, and Bi's in Bi₂Se₃ by over half.", "The remaining notes are on the crystal's structure and ground state.", "Few compounds of Pa have been made, so a missing competing phase is likelier than usual.", "The gap in r²SCAN+rVV10 is typically 20 to 30% too narrow, by our tests.", "With spin–orbit coupling a gap in r²SCAN+rVV10 is usually too narrow, so it needn't be nearer the real one than the gap without."], "caution": "Some of these results are doubtful; see the notes after them.", "structure": {"cell": {"a": 12.613, "b": 12.231, "c": 7.159, "beta": 99.63}, "sites": [["Li", "4e", 0, 0.0909, 0.25], ["Li", "4e", 0, 0.7457, 0.25], ["Pa", "8f", 0.2443, 0.4183, 0.0048], ["Se", "8f", 0.1215, 0.2453, 0.0964], ["Se", "8f", 0.1278, 0.0726, 0.6373], ["Se", "8f", 0.1278, 0.424, 0.6467]], "relaxed_in": "r²SCAN+rVV10", "starting_structure": "a calculated one from the Open Quantum Materials Database"}, "values": {"sites": {"Li1": {"Vzz_1e21_V_per_m2": 0.071, "asymmetry": 0.01, "isotope": "7Li", "quadrupole_coupling_size_MHz": 0.069, "highest_NQR_line_MHz": 0.034}, "Li2": {"Vzz_1e21_V_per_m2": -0.085, "asymmetry": 0.16, "isotope": "7Li", "quadrupole_coupling_size_MHz": 0.083, "highest_NQR_line_MHz": 0.041}, "Pa": {"Vzz_1e21_V_per_m2": 9.2, "asymmetry": 0.58, "Vzz_axis": "at 63° to its shortest bond (to Se)"}, "Se1": {"Vzz_1e21_V_per_m2": 1.45, "asymmetry": 0.91}, "Se2": {"Vzz_1e21_V_per_m2": 1.15, "asymmetry": 0.97}, "Se3": {"Vzz_1e21_V_per_m2": -2.58, "asymmetry": 0.7}}}, "ground_state": {"method": "r²SCAN+rVV10", "program": "dft", "energy_above_hull_meV_per_atom": 33, "magnetic_order": "none"}, "notes_on_the_results": {"notes": ["Where the asymmetry is near 1, Vzz's sign and axis say little."]}, "run_times": {"this_property": ["r²SCAN+rVV10 single point with electric field gradients (20 atoms, 72 k-points, 800 eV cutoff): 3.5 min on 16 vCPUs (Intel Xeon)."]}}